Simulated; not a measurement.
{"formula": "Pt6Zn5Ga", "space_group": "Immm", "property": "orbital make-up of the electronic states", "method": {"name": "r²SCAN, with Löwdin's projections of the states", "program": "our DFT code", "known_error": "In our tests on 61 crystals, our DFT code and VASP agreed within 0.05 eV on a centre and 1 point on a share nine times in ten, but another choice of orbitals often changes a share by 10 to 60% of itself, and typically moves a centre by 0.1 eV, or by 0.3 for an early metal's d and 0.7 for a metal's p."}, "notes": ["Our DFT code projects the states on free atoms' orbitals, made orthogonal by Löwdin's method, and our own script averages over energy, so counts and shares are approximate.", "A shell's centre is the mean energy of the middle 80% of its filled states, over all its element's atoms, and its marks are the means around their 10% and 90% points. Its count includes its share of the bonds, so a formally empty shell has one too.", "In our tests against measurement (in arXiv:1505.05245 and arXiv:2007.11150), r²SCAN put the d states of Zn and Cd 1.6 to 3.2 eV too high.", "Energies are from the Fermi level, and states are counted down to −12 eV, or −17 for Zn 3d, Ga 4s and Ga 4p. A shell may have gaps between its marks, so its centre is a mean and needn't be a level. Weight in a distant band can pull a mark far out, and the centre too.", "Densities of states are of both spins, and are converged to about 5%, except beside narrow peaks and in dips. Those at the Fermi level are averaged over about 0.1 eV, so beside a steep edge they take in its tail.", "These states are calculated without spin–orbit coupling, which would split Pt 5d."], "caution": "Some of these results are doubtful; see the notes after them.", "values": {"filled_shells": {"Pt 5d": {"electrons_per_atom": 9.2, "centre_eV": -3.62, "lower_mark_eV": -6.3, "upper_mark_eV": -1.8}, "Zn 3d": {"electrons_per_atom": 10.0, "centre_eV": -7.58, "lower_mark_eV": -8.1, "upper_mark_eV": -6.5}, "Ga 4s": {"electrons_per_atom": 1.3, "centre_eV": -7.84, "lower_mark_eV": -10.5, "upper_mark_eV": -1.9}, "Ga 4p": {"electrons_per_atom": 2.6, "centre_eV": -4.97, "lower_mark_eV": -8.5, "upper_mark_eV": -1.1}}, "states_at_the_fermi_level_per_eV_per_atom": 0.18, "mean_states_per_eV_per_atom_in_ranges_from_the_fermi_level": {"−1.5 to 0 eV": 0.27, "−0.3 to 0 eV": 0.21, "0 to 0.3 eV": 0.17, "0 to 1.5 eV": 0.28}, "shares_at_the_fermi_level_percent": {"Pt 5d": 37, "Ga 4p": 11, "Ga 4s": 3, "Zn 3d": 2, "the rest": 47}, "states_at_the_fermi_level_per_eV_per_atom_of_its_element": {"Pt 5d": 0.13, "Zn 3d": 0.007, "Ga 4s": 0.059, "Ga 4p": 0.23}}, "structure": {"cell": {"a": 4.029, "b": 7.017, "c": 12.081}, "sites": [["Pt", "4g", 0, 0.2593, 0], ["Pt", "8l", 0, 0.2452, 0.3342], ["Zn", "2b", 0, 0.5, 0.5], ["Zn", "4i", 0, 0, 0.1629], ["Zn", "4j", 0.5, 0, 0.3262], ["Ga", "2c", 0.5, 0.5, 0]], "relaxed_in": "r²SCAN", "starting_structure": "a calculated one from the Alexandria database"}, "ground_state": {"method": "r²SCAN", "program": "our DFT code", "energy_above_hull_meV_per_atom": 4, "magnetic_order": "none"}, "notes_on_the_results": {"notes": ["Within 1.5 eV of the Fermi level the density of states, per eV and atom and averaged over about 0.1 eV, is highest (0.55) at the lower end of that range. Within 1.5 eV of the Fermi level it is lowest (0.17) at +0.10 eV.", "The rest of the states lies in shells that aren't named, such as most elements' outer s, or in no orbital, as between the atoms. At the Fermi level it is so large that the named shells are a poor description. Most metals' empty p shells aren't projected on, so their neighbours' counts and shares take in part of that weight."]}, "run_times": {"this_property": ["Our DFT code, r²SCAN single point with density of states (12 atoms, 9×9×9 k-mesh, 17×17×17 k-mesh for the density of states): 60 s on 16 vCPUs (AMD EPYC)."]}}